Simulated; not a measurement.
{"formula": "SrAlSbO5", "space_group": "C2/c", "property": "spin–orbit splittings at the band edges", "method": {"name": "r²SCAN with spin–orbit coupling", "program": "dft", "known_error": "In our tests on 11 semiconductors with no atom heavier than tellurium, r²SCAN's split-off energies were typically 5% under the measured ones (in Carrier and Wei, arXiv:cond-mat/0403409), while its gaps are usually too narrow, and its spin splittings have had only one test against measurement (Sakano et al., arXiv:1205.3005)."}, "notes": ["The bands, and so the gap, were made self-consistent with spin–orbit coupling, with no atom moved.", "The crystal has an inversion, which with time reversal keeps every level twofold, so no band's spins are split.", "Coordinates of k are in the reciprocal axes of the conventional cell.", "The remaining notes are on the crystal's structure and ground state.", "The gap in r²SCAN is typically 20 to 30% too narrow, by our tests."], "values": {"r²SCAN_gap_without_the_coupling_eV": 3.66, "r²SCAN_gap_with_the_coupling_eV": 3.66, "valence_top_at": "near k = (0.42, 0, −0.08)", "conduction_bottom_at": "Γ", "valence_spin_splitting_meV": 0, "valence_spin_splitting_coefficient_α_eV_Å": 0, "conduction_spin_splitting_meV": 0, "conduction_spin_splitting_coefficient_α_eV_Å": 0}, "structure": {"cell": {"a": 6.85, "b": 9.165, "c": 7.327, "beta": 114.54}, "sites": [["Sr", "4e", 0, 0.3355, 0.25], ["Al", "4e", 0, 0.689, 0.25], ["Sb", "4a", 0, 0, 0], ["O", "4e", 0, 0.0714, 0.25], ["O", "8f", 0.0965, 0.2003, 0.6068], ["O", "8f", 0.1968, 0.4342, 0.9094]], "relaxed_in": "r²SCAN", "starting_structure": "a calculated one from the Alexandria database"}, "ground_state": {"method": "r²SCAN", "program": "dft", "energy_above_hull_meV_per_atom": 1, "magnetic_order": "none"}, "notes_on_the_results": {"notes": ["Without the coupling, neither edge is a threefold level that lies clear of the other bands, so no split-off energy is given."]}, "run_times": {"this_property": ["r²SCAN+SOC single point with band energies (16 atoms, 48 k-points, with a search for the band edges over many further k-points): 15 s on 16 vCPUs (AMD EPYC)."]}}